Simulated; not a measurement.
{"formula": "Tl2MgBrCl3", "space_group": "Immm", "property": "spin–orbit splittings at the band edges", "method": {"name": "r²SCAN with spin–orbit coupling", "program": "dft", "known_error": "In our tests on 11 semiconductors with no atom heavier than tellurium, r²SCAN's split-off energies were typically 5% under the measured ones (in Carrier and Wei, arXiv:cond-mat/0403409), while its gaps are usually too narrow, and its spin splittings have had only one test against measurement (Sakano et al., arXiv:1205.3005)."}, "notes": ["The bands, and so the gap, were made self-consistent with spin–orbit coupling, with no atom moved.", "The crystal has an inversion, which with time reversal keeps every level twofold, so no band's spins are split.", "Coordinates of k are in the reciprocal axes of the conventional cell.", "The remaining notes are on the crystal's structure and ground state.", "Without spin–orbit coupling, the gap in r²SCAN+rVV10 of a halide of Tl or Pb is typically about 10% too narrow.", "With spin–orbit coupling a gap in r²SCAN+rVV10 is usually too narrow, so it needn't be nearer the real one than the gap without."], "values": {"r²SCAN_gap_without_the_coupling_eV": 3.84, "r²SCAN_gap_with_the_coupling_eV": 3.53, "valence_top_at": "zone-boundary point k = (0, 0, 1)", "conduction_bottom_at": "zone-boundary point k = (0.5, 0, 0.5)", "valence_spin_splitting_meV": 0, "valence_spin_splitting_coefficient_α_eV_Å": 0, "conduction_spin_splitting_meV": 0, "conduction_spin_splitting_coefficient_α_eV_Å": 0}, "structure": {"cell": {"a": 4.898, "b": 5.207, "c": 15.758}, "sites": [["Tl", "4i", 0, 0, 0.3545], ["Mg", "2a", 0, 0, 0], ["Br", "2d", 0.5, 0, 0.5], ["Cl", "2b", 0, 0.5, 0.5], ["Cl", "4i", 0, 0, 0.1581]], "relaxed_in": "r²SCAN+rVV10", "starting_structure": "a calculated one from the Alexandria database"}, "ground_state": {"method": "r²SCAN+rVV10", "program": "dft", "energy_above_hull_meV_per_atom": 73, "magnetic_order": "none"}, "notes_on_the_results": {"notes": ["Without the coupling, neither edge is a threefold level that lies clear of the other bands, so no split-off energy is given."]}, "run_times": {"this_property": ["r²SCAN single point, 2 runs (7 atoms): 6 s (64 k-points) and 11 s (192 k-points) on 4 vCPUs (Intel Xeon).", "r²SCAN single point with band energies, 2 runs (7 atoms, 64 k-points): 8 s (bands at 16 k-points) and 12 s (bands at 59 k-points) on 4 vCPUs (Intel Xeon).", "r²SCAN+SOC single point with band energies (7 atoms, 64 k-points, with a search for the band edges over many further k-points): 21 s on 16 vCPUs (Intel Xeon).", "Together these used 8.1 vCPU-minutes."]}}